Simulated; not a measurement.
{"formula": "Sr2BiFeO6", "space_group": "Fm-3m", "property": "band gap and magnetic moments under pressure", "method": {"name": "r²SCAN+U (U = 2.5 eV on Fe), from cells of slightly less and more volume with the shape and atoms relaxed, at 0 K", "program": "dft", "known_error": "In our tests of r²SCAN on nine mostly stiff crystals without moments, the gap's dE/d ln V was on average 1.0 eV from the measured one and its dE/dP 7 meV per GPa, though a soft crystal's error per GPa can be many times that, and those tests say nothing of a magnet's slopes."}, "notes": ["The slopes leave out spin–orbit coupling, which can change them.", "The remaining notes are on the crystal's structure and ground state.", "In our tests on oxides, the gap in r²SCAN with a U missed measured ones by 0.5 eV on average, and was about as often too wide as too narrow.", "r²SCAN+U can choose the wrong magnetic order, or give one to a crystal that really has none."], "caution": "Some of these results are doubtful; see the notes after them.", "values": {"gap_slope_with_pressure_meV_per_GPa": 25.9, "gap_slope_with_log_volume_eV": -3.85, "least_direct_gap_slope_with_log_volume_eV": -3.85, "log_moment_slope_with_log_volume": 0.02, "hydrostatic_bulk_modulus_GPa": 149}, "structure": {"cell": {"a": 8.11}, "sites": [["Sr", "8c", 0.25, 0.25, 0.25], ["Bi", "4a", 0, 0, 0], ["Fe", "4b", 0.5, 0.5, 0.5], ["O", "24e", 0.2556, 0, 0]], "relaxed_in": "r²SCAN+U (U = 2.5 eV on Fe)", "starting_structure": "a calculated one from the Materials Project"}, "ground_state": {"method": "r²SCAN+U", "program": "dft", "energy_above_hull_meV_per_atom": 32, "band_gap_eV": 0.74, "band_gap_with_spin_orbit_eV": 0.76, "magnetic_order": "antiferromagnetic"}, "notes_on_the_results": {"notes": ["With 2% less and more volume (steps of 0.02 in ln V), and the shape and atoms relaxed, in the same magnetic order, the pressure changes by +3.11 and −2.84 GPa, which is a bulk modulus of 149 GPa.", "The r²SCAN+U gap changes by +77 meV when squeezed and by −77 meV when stretched, so dE/d ln V is −3.85 eV and dE/dP is 25.9 meV per GPa.", "The gap stays direct, so the least direct gap has nearly the same slope.", "The integral of the spin density's size, which is 0.47 μB per atom, changes by −0.05% when squeezed and by +0.04% when stretched, so d ln m/d ln V is 0.02.", "A small strain leads to a lower energy, so the structure may be unstable, and these results are for it with its symmetry kept.", "The remaining notes are on the crystal's structure and ground state.", "The crystal lies 32 meV per atom above another structure of this formula, one from Alexandria in space group P2_1/c.", "In its magnetic order, a distortion strains the crystal by up to 0.2%, which is averaged out in the structure that is given."]}, "run_times": {"this_property": ["r²SCAN+U relaxation in a fixed cell, 5 runs (20 atoms, 150 k-points, spin-polarised): from 12 s (2 steps) to 40 s (3 steps) on 16 vCPUs (Intel Xeon), summing to 1.8 min.", "r²SCAN+U single point with band energies, 3 runs (20 atoms, 150 k-points, spin-polarised): from 10 s (bands at 16 k-points) to 24 s (bands at 15 k-points) on 16 vCPUs (Intel Xeon), summing to 49 s.", "Together these used 41 vCPU-minutes."]}}